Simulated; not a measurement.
{"formula": "Ag5Au4In", "space_group": "C2/m", "property": "relaxed structure and formation energy", "method": {"name": "r²SCAN", "program": "dft", "known_error": "On alloys and other crystals with few anions or none in our tests, it missed measured formation enthalpies by 0.05 eV per atom and volumes by 1.5% on average. Its competing phases and elements may have used any of our builds. Put on one zero, their energies agreed within 0.13 meV per atom in nine of ten, but about one magnetic run in fifty ended in another state."}, "notes": ["A learned potential took the relaxation's first steps, and DFT finished it. No distortion of lower symmetry was looked for, except any that an order of spins or orbitals brings, so the crystal may be unstable against one.", "The values with spin–orbit coupling rest on a further run, with no atom moved. All the others leave it out.", "The hull is built from a list of measured and predicted phases of these elements, in the same method. Most of those were relaxed by a learned potential and then loosely by DFT, which in a few left the potential's cell as it was.", "In our tests the cohesive energies of 22 transition metals missed by 0.4 eV per atom on average, and a compound carries its elements' errors in proportion.", "The states at the Fermi level are averaged over about 0.1 eV.", "A label such as Ag1 counts that element's sites, in the structure's order.", "The formation energy is relative to fcc Ag, fcc Au and tetragonal In.", "Our list of phases has no other structure of this formula, so none was compared."], "values": {"formation_energy_eV_per_atom": -0.098, "energy_above_hull_meV_per_atom": 13, "cohesive_energy_eV_per_atom": 3.14, "band_gap_eV": 0.0, "states_at_fermi_level_per_eV_per_atom": 0.25, "unenhanced_sommerfeld_coefficient_mJ_per_K2_per_mol_of_atoms": 0.58, "density_g_per_cm3": 13.48, "volume_Å3_per_atom": 17.77, "magnetic_order": "none", "formation_energy_with_spin_orbit_eV_per_atom": -0.095, "band_gap_with_spin_orbit_eV": 0.0, "states_at_fermi_level_with_spin_orbit_per_eV_per_atom": 0.25, "dimensions_of_bonding": 3, "is_polar": false, "nearest_neighbours_Å": {"Ag–Au": 2.87, "Ag–Ag": 2.89, "Au–In": 2.89}, "neighbours": {"Ag1": "6 Ag (4 at 2.89 and 2 at 2.95 Å), 2 In at 2.93 Å and 4 Au at 2.96 Å [cuboctahedron]", "Ag2": "7 Au (1 at 2.90, 5 at 2.92 and 1 at 2.94 Å) and 5 Ag (2 at 2.91, 2 at 2.93 and 1 at 2.95 Å) [cuboctahedron]", "Ag3": "6 Au at 2.87 to 2.99 Å, 4 Ag (2 at 2.89 and 2 at 2.93 Å) and 2 In at 3.02 Å [cuboctahedron]", "Au1": "7 Ag at 2.88 to 2.94 Å, 1 In at 2.91 Å and 4 Au (2 at 2.94 and 2 at 2.98 Å) [cuboctahedron]", "Au2": "8 Ag at 2.87 to 2.99 Å, 2 In at 2.89 Å and 2 Au at 2.98 Å [cuboctahedron]", "In": "6 Au (4 at 2.89 and 2 at 2.91 Å) and 6 Ag (2 at 2.93 and 4 at 3.02 Å) [cuboctahedron]"}, "lowest_mixture_of_other_formulas": [{"formula": "Ag4Au3", "space_group": "Immm", "share_of_atoms": 0.56, "formation_energy_eV_per_atom": -0.074, "structure_is_from": "Alexandria"}, {"formula": "Ag3Au", "space_group": "Pm-3m", "share_of_atoms": 0.24, "formation_energy_eV_per_atom": -0.059, "structure_is_from": "the Materials Project"}, {"formula": "AuIn", "space_group": "Cmcm", "share_of_atoms": 0.2, "formation_energy_eV_per_atom": -0.28, "structure_is_from": "our own calculations"}], "energy_above_that_mixture_meV_per_atom": 13}, "structure": {"cell": {"a": 14.989, "b": 4.163, "c": 5.862, "beta": 103.67}, "sites": [["Ag", "2a", 0, 0, 0], ["Ag", "4i", 0.202, 0, 0.0974], ["Ag", "4i", 0.3973, 0, 0.7108], ["Au", "4i", 0.1992, 0, 0.5943], ["Au", "4i", 0.4013, 0, 0.2035], ["In", "2c", 0, 0, 0.5]], "relaxed_in": "r²SCAN", "before_relaxation": {"source": "a calculated one from the Alexandria database", "space_group": "C2/m", "cell": {"a": 15.143, "b": 4.181, "c": 5.918, "beta": 102.05}, "sites": [["Ag", "2a", 0, 0, 0], ["Ag", "4i", 0.2016, 0, 0.0979], ["Ag", "4i", 0.398, 0, 0.7097], ["Au", "4i", 0.1995, 0, 0.5964], ["Au", "4i", 0.4001, 0, 0.2019], ["In", "2c", 0, 0, 0.5]]}}, "notes_on_the_results": {"notes": ["The relaxed crystal is itself among the listed phases, one from Alexandria.", "No lower state came from starting with parallel spins."]}, "run_times": {"relaxation_and_ground_state": ["The learned potential PET-MAD, first guess at the structure, which DFT may not use (10 atoms): 12 s on 4 vCPUs (AMD EPYC).", "r²SCAN single point, 2 runs (10 atoms): 14 s (64 k-points, spin-polarised) and 18 s (200 k-points, light settings) on 4 vCPUs (AMD EPYC).", "r²SCAN single point, 3 runs (10 atoms): from 8 s (200 k-points, spin-polarised, light settings) to 14 s (576 k-points) on 16 vCPUs (AMD EPYC), summing to 31 s.", "r²SCAN relaxation, 2 runs (10 atoms): 13 s (200 k-points, 5 steps) and 33 s (576 k-points, 6 steps) on 16 vCPUs (AMD EPYC).", "r²SCAN single point with band energies (10 atoms, 240 k-points, bands at 372 k-points): 21 s on 16 vCPUs (AMD EPYC).", "r²SCAN single point with density of states (10 atoms, 135 k-points, 1,080-point k-mesh for the density of states): 11 s on 16 vCPUs (AMD EPYC).", "r²SCAN+SOC single point with density of states (10 atoms, 135 k-points, 1,080-point k-mesh for the density of states): 54 s on 16 vCPUs (AMD EPYC).", "Together these used 46 vCPU-minutes."]}}